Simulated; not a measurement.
{"material": "amorphous La₄₄Ta₂₅Si₂₁Hf₁₀ oxide", "nominal_atomic_percent": {"Hf": 3.44, "La": 15.15, "O": 65.58, "Si": 7.23, "Ta": 8.61}, "how_its_cells_were_made": "The learned potential PET-MAD-S 1.6 cooled 6 melts of about 101 atoms (starting temperature 3700 to 4500 K) at 82 to 99 K/ps, with its pressure corrected to DFT's, to 45% of their starting temperature, and then to 300 K in a few ps. VASP, in r²SCAN+rVV10 without spin, then relaxed each glass's atoms and volume at 0 K. Springs kept the hot anions from pairing. So fast a quench leaves more disorder than a real glass has, and the composition may really crystallise or unmix.", "cell": "Number 4 of 6. One cell's values scatter about the glass's.", "atoms_in_the_cell": {"Hf": 4, "La": 15, "O": 67, "Si": 7, "Ta": 9}, "structure": {"method": "A learned potential's quench, last relaxed in r²SCAN+rVV10 by our DFT code.", "cubic_cell_side_angstrom": 11.349, "positions_angstrom": {"Hf": [[5.37, 5.69, 1.69], [1.03, 10.27, 4.17], [2.08, 10.86, 0.59], [2.14, 7.67, 1.58]], "La": [[5.65, 1.17, 10.58], [4.75, 2.69, 7.33], [5.01, 8.28, 10.71], [7.71, 9.31, 8.12], [7.71, 4.61, 5.94], [4.27, 9.97, 6.46], [7.01, 8.33, 4.44], [0.64, 2.23, 10.15], [2.27, 3.49, 1.95], [10.9, 5.4, 7.98], [7.43, 5.13, 10.03], [0.93, 8.74, 9.14], [8.97, 2.69, 1.88], [7.7, 0.61, 4.98], [9.62, 11.1, 10.65]], "O": [[6.83, 7.09, 8.9], [4.88, 8.42, 8.16], [8.71, 7.77, 2.69], [6.74, 6.14, 3.17], [2.92, 2.52, 5.86], [9.58, 1.73, 4.0], [7.07, 3.1, 3.71], [0.29, 2.94, 2.89], [5.32, 4.08, 5.53], [10.16, 1.71, 0.34], [1.01, 3.59, 7.92], [3.1, 10.87, 4.35], [6.18, 10.6, 2.98], [1.92, 1.53, 0.78], [7.36, 4.51, 1.11], [10.37, 8.75, 0.63], [2.43, 1.54, 8.4], [7.21, 2.28, 6.75], [3.98, 2.01, 2.8], [1.41, 6.42, 9.4], [4.36, 5.85, 9.59], [2.53, 10.21, 8.09], [4.61, 4.31, 0.44], [9.98, 1.68, 9.06], [11.08, 10.8, 2.65], [6.51, 10.05, 6.05], [11.15, 4.54, 10.35], [4.59, 8.22, 4.46], [6.1, 10.25, 0.24], [4.7, 0.35, 8.18], [8.8, 8.47, 6.26], [9.79, 6.09, 5.68], [11.27, 3.08, 5.56], [0.82, 0.93, 4.64], [1.84, 9.51, 2.34], [10.23, 10.04, 8.38], [2.25, 6.58, 3.42], [0.36, 0.67, 7.3], [6.08, 4.75, 7.9], [1.13, 6.13, 0.77], [11.02, 10.02, 5.84], [0.65, 10.91, 10.53], [9.47, 4.89, 2.81], [0.25, 7.53, 7.03], [5.31, 1.25, 4.79], [8.85, 4.05, 8.0], [8.45, 10.48, 1.47], [11.06, 8.45, 3.85], [6.39, 6.79, 0.37], [7.23, 2.77, 9.75], [9.1, 0.41, 6.84], [9.03, 6.47, 0.22], [4.32, 4.52, 3.06], [8.34, 8.92, 10.39], [6.86, 1.17, 1.3], [4.03, 7.15, 1.39], [3.44, 11.31, 10.38], [10.25, 7.38, 9.54], [4.36, 3.1, 9.58], [2.09, 8.73, 5.38], [3.68, 6.4, 6.53], [2.46, 8.78, 11.22], [3.91, 11.01, 1.57], [7.57, 0.32, 9.16], [2.32, 4.31, 10.73], [6.49, 6.76, 6.2], [8.72, 10.02, 3.99]], "Si": [[1.08, 5.47, 10.64], [3.17, 0.16, 8.79], [11.14, 2.15, 4.2], [10.51, 10.97, 7.08], [3.94, 4.46, 10.32], [6.88, 10.9, 1.49], [9.48, 7.88, 10.87]], "Ta": [[1.28, 2.24, 6.68], [5.26, 3.11, 3.99], [4.4, 0.2, 3.24], [5.37, 6.53, 7.69], [8.32, 5.99, 1.99], [9.77, 9.45, 2.55], [8.3, 2.0, 8.36], [10.44, 7.86, 5.65], [3.1, 7.26, 4.94]]}}, "density": {"method": "The volume that VASP's r²SCAN+rVV10 gave after the learned potential's quench.", "known_error": "It was 4% from the measured density (root mean square) in 45 oxide glasses and dense films.", "g_per_cm3": 6.47}, "thermal_conductivity": {"method": "Calculated by the harmonic theory of Allen and Feldman, in r²SCAN+rVV10 without spin, by our plane-wave PAW DFT code. That relaxed the cell's atoms again at its volume, to 0.003 eV/Å, and found its force constants by perturbation theory, at 500 eV and Γ. They were interpolated to 4×4×4 wavevectors, with the long-ranged forces of the Born charges. A mode's diffusivity sums its couplings to the others by the heat flux, and we gave that sum's delta function a Gaussian's standard deviation of 1 meV, which is four spacings of the lower half of the modes. The modes have Bose–Einstein statistics, and the structure is frozen at every temperature. Anharmonicity, the long free paths of sound waves, any electrons' heat and a film's interfaces are left out.", "known_error": "It usually reads low, and it failed its check on films. For about 55 bulk oxide glasses at room temperature, it gave a median 0.8 of the measured value, and 0.65 to 1.1 for eight in ten. About a quarter of those were measured as diffusivities, which we multiplied by our own heat capacities. For 19 oxide and nitride films the median was 0.8 too, but that range was 0.5 to 1.6, and it predicted the changes between one laboratory's films no better than assuming none. In–Zn and In–Ga–Zn oxides read 0.45 to 0.75, and no oxide of Hf or Zr could be checked. Other temperatures are nearly unchecked, and the cold values can be much lower still, as Si₃N₄'s was at 100 K.", "at_300_k_w_per_m_k": 0.614, "along_x_y_and_z_at_300_k_w_per_m_k": [0.632, 0.6, 0.611], "by_temperature_w_per_m_k": {"100 K": 0.342, "150 K": 0.45, "200 K": 0.525, "250 K": 0.577, "300 K": 0.614, "400 K": 0.661, "500 K": 0.687, "600 K": 0.704}}, "dielectric_response": {"method": "Perturbation theory in r²SCAN+rVV10 by our DFT code, on a shifted 2×2×2 mesh, with the ions' part from the harmonic modes at Γ. One soft mode can dominate that part in a cell.", "known_error": "These weren't themselves checked against measurements. In 356 oxide cells both constants were a median 2% above those of a method in VASP, whose static constant erred by about 25% against measured oxides. That one was 1.6 to 1.8 times too high for five of nine films with much La or Zr, and only 0.4 to 0.6 of the four highest measured constants, those of Nb₂O₅, SrTa₂O₆, LaLuO₃ and a bismuth borate.", "electronic_dielectric_constant": 3.82, "static_dielectric_constant": 17.8, "mean_born_charges_e": {"Hf": 4.97, "La": 4.18, "O": -2.28, "Si": 3.35, "Ta": 5.15}}, "run_times": ["r²SCAN+rVV10 relaxation, perturbation theory with a field and Allen–Feldman sums in our DFT code (102 atoms): 701 s on 16 vCPUs (AMD EPYC)."]}